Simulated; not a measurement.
{"formula": "YAg3Zn2", "space_group": "P6_3/mmc", "property": "optical response and colour of a metal", "method": {"name": "r²SCAN", "program": "dft", "known_error": "In our tests on 21 metals, its reflectance near 633 nm missed the measured one by 4 percentage points in the median, but by 19 to 28 in copper, TiN and AuAl₂, and in an earlier test by 38 in VN."}, "notes": ["The spectrum is that of independent particles, without local fields or spin–orbit coupling. The free electrons' damping isn't calculated, but taken as 0.1 eV. The transitions between bands are smeared by 0.1 eV, and their lifetimes, which would smooth peaks and dips, are left out.", "A reflectance is a flat surface's at normal incidence, and the colour is that of its mirror reflection in daylight. They and ε are means over polarisations. The film is free-standing and has that mean ε, and the sunlight is AM1.5G. The sphere is far smaller than the wavelength, and a value for a range is a mean over photon energy.", "r²SCAN puts the filled d bands of Ag too high, so any transitions from them begin too low, in a true metal by some tenths of an eV.", "The lowest plasmon is taken as the first energy at which ε₁ rises through zero with an ε₂ under 2, or under 5 if that zero is sharp. The strongest peak of energy loss can lie far higher. Over 8 eV ε₁ often grazes zero, so the plasmon can be many eV wide, and another zero could have counted. Its energy hasn't been tested against measurement."], "structure": {"cell": {"a": 4.527, "c": 12.594}, "sites": [["Y", "2b", 0, 0, 0.25], ["Ag", "2a", 0, 0, 0], ["Ag", "4f", "1/3", "2/3", 0.1009], ["Zn", "4f", "1/3", "2/3", 0.6181]], "relaxed_in": "r²SCAN", "starting_structure": "a calculated one from the Alexandria database"}, "values": {"unscreened_plasma_energy_of_free_electrons_eV": 5.73, "least_unscreened_plasma_energy_over_polarisations_eV": 5.68, "polarisation_of_plasmon_and_onset": "none, as they are those of the mean ε", "lowest_plasmon_eV": 9.55, "interband_onset_eV": null, "reflectance_percent": {"450 nm": 56, "550 nm": 70, "633 nm": 76, "650 nm": 77}, "permittivity_at_633_nm": {"ε1": -15, "ε2": 10}, "interband_ε2": {"0.5 eV": 74, "0.75 eV": 51, "1 eV": 42, "1.25 eV": 33, "1.5 eV": 20, "2 eV": 9.3, "3 eV": 4.9, "5 eV": 5.7}, "plasmonic_quality_−ε1/ε2_at_633_nm": 1.5, "colour_CIELAB": {"L*": 87, "a*": 1, "b*": 12, "C*": 12}, "sunlight_absorbed_by_an_opaque_piece_percent": 27, "daylight_through_a_10_nm_film_percent": 39, "width_of_hyperbolic_range_eV": 0.0, "absorption_of_a_small_sphere_in_water_um2_per_um3": {"400 to 700 nm": 28, "700 to 1350 nm": 3.0}, "mean_interband_ε2_from_800_to_2500_nm": 41}, "ground_state": {"method": "r²SCAN", "program": "dft", "energy_above_hull_meV_per_atom": 61, "magnetic_order": "none"}, "notes_on_the_results": {"notes": ["The free electrons' plasma energy is 5.73 eV (5.7 across c and 5.8 along c). With the transitions between bands, the lowest plasmon lies at 9.55 eV, where the mean ε₁ rises through zero and ε₂, with the free electrons' part, is 1.6. By axis, the lowest plasmons are: none under 8 eV (a zero at 3.08 eV is too damped) across c and 4.33 eV along c.", "Up to 8 eV, the mean ε₂ of the transitions between bands has a local peak of 8.2 at 4.1 eV. It is already over 1 at 0.3 eV, the lowest energy that is looked at, so no onset is given. A clear window, in which it stays under 1 just above the plasmon, is looked for only where the plasmon lies under 5 eV.", "At 633 nm, depending on the polarisation, it reflects 75% across c and 79% along c, a contrast of 3 points by the unrounded values.", "Between 0.5 and 5 eV, a small sphere of it in water absorbs with its most prominent peak at 3.84 eV, where its cross-section for each volume is 68 μm² per μm³ and ε is −2.7 + 2.9i for the polarisation that absorbs most. The sphere's plasmon needs ε₁ near −3.5 and a small ε₂.", "From 3.08 eV to 4.04 eV, ε₁ is negative for one polarisation and positive for another, and that is the widest of several such stretches. But to count as hyperbolic it has to be larger in size than ε₂ in both, and no such range is 0.05 eV wide. Within that stretch it comes nearest at 3.36 eV, where ε is 2.0 + 7.3i across c and −4.8 + 3.3i along c."]}, "run_times": {"this_property": ["r²SCAN single point with independent-particle optics (12 atoms, 400 k-points, 170 bands, k·p interpolation between the k-points): 3.0 min on 4 vCPUs (Intel Xeon)."]}}